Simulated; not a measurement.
{"formula": "SnIr2S5", "space_group": "P2/m", "property": "band gap", "method": {"name": "HSE06, without phonons or spin–orbit coupling, but for the values that name the coupling", "program": "dft", "known_error": "In our tests on nine compounds of Pd, Pt or Ir without moments, none an oxide, fluoride or chloride, HSE06 missed the measured gap by 0.3 eV on average, either way."}, "notes": ["In our tests on eight semiconductors of Ru or Ir, HSE06's gaps were 0.3 eV wider than measured on average, and r²SCAN's were the nearer in six.", "The change that spin–orbit coupling makes to the gap is from HSE06 made self-consistent with it.", "Coordinates of k are in the reciprocal axes of the conventional cell."], "structure": {"cell": {"a": 7.27, "b": 3.59, "c": 12.171, "beta": 102.78}, "sites": [["Sn", "2m", 0.1696, 0, 0.3439], ["Ir", "2m", 0.2499, 0, 0.1441], ["Ir", "2n", 0.2559, 0.5, 0.8526], ["S", "2m", 0.1842, 0, 0.7189], ["S", "2m", 0.3424, 0, 0.9737], ["S", "2n", 0.0427, 0.5, 0.0992], ["S", "2n", 0.245, 0.5, 0.4757], ["S", "2n", 0.4618, 0.5, 0.2154]], "relaxed_in": "r²SCAN+rVV10", "starting_structure": "a guess, made by putting other elements into another crystal's structure, and relaxing or resizing it with learned potentials"}, "values": {"band_gap_eV": 1.75, "gap_type": "indirect", "valence_top_at": "zone-boundary point k = (0, 0, 0.5)", "conduction_bottom_at": "zone-boundary point k = (0.5, 0.5, 0)", "least_direct_gap_eV": 1.86, "least_direct_gap_at": "zone-boundary point k = (0, 0, 0.5)", "band_gap_with_spin_orbit_eV": 1.77, "least_direct_gap_with_spin_orbit_eV": 1.88}, "ground_state": {"method": "r²SCAN+rVV10", "program": "dft", "energy_above_hull_meV_per_atom": 0, "band_gap_eV": 1.2, "band_gap_with_spin_orbit_eV": 1.21, "magnetic_order": "none"}, "run_times": {"this_property": ["HSE06 single point with band energies, 2 runs (16 atoms): 23 s (18 k-points, bands at 4 k-points) and 45 s (48 k-points, bands at 7 k-points) on 16 vCPUs (AMD EPYC).", "HSE06+SOC single point with band energies (16 atoms, 18 k-points, bands at 4 k-points): 2.0 min on 32 vCPUs (AMD EPYC).", "Together these used 82 vCPU-minutes."]}}